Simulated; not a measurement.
{"material": "amorphous In₅Se₉₅", "nominal_atomic_percent": {"In": 5.0, "Se": 95.0}, "how_its_cells_were_made": "A learned potential (a NEP) cooled 6 melts of about 99 atoms (starting temperature 1200 K) at 0.7 K/ps, under 0.3 GPa, and another, PET-MAD, annealed them. VASP, in r²SCAN+rVV10 without spin, then relaxed each glass's atoms and volume at 0 K. The melts were cooled under a load, which was chosen to bring six trial glasses near their measured densities. So fast a quench leaves more disorder than a real glass has, and the composition may really crystallise or unmix.", "cell": "Number 3 of 6. One cell's values scatter about the glass's.", "atoms_in_the_cell": {"In": 4, "Se": 93}, "structure": {"method": "A learned potential's quench, last relaxed in r²SCAN+rVV10 by our DFT code.", "cubic_cell_side_angstrom": 14.456, "positions_angstrom": {"In": [[5.64, 12.07, 9.29], [4.52, 8.78, 10.5], [8.37, 6.15, 13.54], [5.63, 8.32, 7.2]], "Se": [[11.56, 8.67, 9.14], [12.76, 8.47, 3.12], [11.42, 11.71, 7.51], [2.32, 12.86, 4.62], [6.69, 5.55, 0.95], [4.94, 8.09, 3.7], [10.65, 6.19, 5.76], [3.98, 13.84, 10.19], [8.42, 1.58, 5.25], [2.61, 5.84, 1.51], [13.7, 1.25, 5.59], [14.32, 2.71, 8.4], [4.25, 5.93, 12.75], [8.46, 12.74, 13.95], [9.45, 10.21, 2.51], [1.17, 10.28, 10.73], [4.43, 6.06, 6.72], [10.76, 13.69, 4.32], [13.3, 13.01, 8.04], [14.1, 6.68, 0.5], [8.31, 6.49, 5.8], [6.24, 13.5, 13.75], [9.66, 4.39, 8.78], [10.73, 4.03, 6.73], [6.86, 3.17, 5.92], [14.15, 3.54, 2.64], [7.28, 2.59, 12.47], [2.85, 7.69, 12.09], [12.72, 12.7, 0.87], [0.44, 9.62, 8.55], [5.07, 11.48, 13.59], [1.95, 12.56, 12.91], [9.05, 12.21, 11.72], [13.71, 3.59, 4.93], [6.11, 10.64, 11.62], [2.33, 4.6, 9.45], [12.58, 2.04, 12.75], [11.87, 7.44, 0.06], [8.88, 8.7, 13.47], [7.34, 9.56, 5.69], [12.14, 10.65, 12.04], [10.95, 7.17, 10.83], [3.83, 0.82, 2.71], [10.33, 1.08, 1.15], [8.14, 9.45, 9.69], [10.82, 0.87, 7.88], [2.53, 10.6, 4.12], [9.56, 8.98, 7.88], [0.85, 6.46, 9.51], [1.87, 13.18, 0.72], [4.93, 1.51, 9.79], [11.13, 2.78, 2.68], [0.28, 11.78, 1.72], [7.89, 9.23, 1.11], [14.24, 3.15, 13.97], [5.32, 7.22, 0.01], [7.88, 4.65, 11.47], [13.8, 9.02, 5.17], [3.2, 13.37, 6.78], [2.07, 3.71, 2.3], [3.51, 1.85, 4.82], [7.34, 0.4, 3.49], [1.24, 1.3, 11.24], [4.04, 10.14, 8.3], [10.67, 13.72, 11.05], [0.42, 6.99, 5.79], [11.67, 10.86, 14.35], [4.99, 2.4, 11.96], [7.45, 12.81, 7.62], [9.86, 4.63, 2.1], [6.46, 11.75, 5.76], [6.72, 7.51, 9.64], [11.5, 5.0, 10.15], [4.51, 10.23, 2.81], [12.88, 0.1, 3.73], [10.88, 5.29, 14.44], [10.38, 2.27, 13.62], [12.36, 1.98, 9.39], [0.18, 13.82, 12.0], [13.86, 6.05, 7.7], [0.6, 11.58, 7.35], [7.27, 1.76, 1.6], [4.51, 5.35, 8.98], [4.86, 0.5, 6.18], [0.15, 5.34, 13.11], [1.39, 0.96, 8.9], [4.95, 2.52, 1.58], [9.46, 0.89, 9.77], [14.02, 9.2, 12.01], [2.84, 7.05, 3.57], [10.45, 8.3, 3.54], [7.31, 4.92, 4.38], [11.35, 11.58, 5.16]]}}, "density": {"method": "The volume that VASP's r²SCAN+rVV10 gave after the learned potential's quench.", "known_error": "It was about 4% under the measured density in 32 chalcogenide glasses and films.", "g_per_cm3": 4.29}, "thermal_conductivity": {"method": "Calculated by the harmonic theory of Allen and Feldman, in r²SCAN+rVV10 without spin, by our plane-wave PAW DFT code. That relaxed the cell's atoms again at its volume, to 0.003 eV/Å, and found its force constants by perturbation theory, at 300 eV and Γ. They were interpolated to 4×4×4 wavevectors, with the long-ranged forces of the Born charges. A mode's diffusivity sums its couplings to the others by the heat flux, and we gave that sum's delta function a Gaussian's standard deviation of 0.35 meV, which is four spacings of the lower half of the modes. The modes have Bose–Einstein statistics, and the structure is frozen at every temperature. Anharmonicity, the long free paths of sound waves, any electrons' heat and a film's interfaces are left out.", "known_error": "It usually reads low, and it failed its check on changes. For about 35 chalcogenide glasses and films at room temperature, it gave a median of about 0.75 of the measured value, and 0.6 to 1.15 for eight in ten. Most bulk selenides read about 0.7, as did Ge₂Sb₂Te₅, the best-measured film, while one laboratory's films and two Te-rich glasses mostly read high. It followed the changes among bulk Ge–Ga–Se glasses, but among like tellurides it did worse than assuming none. Other temperatures are unchecked, and many such glasses soften or crystallise below 600 K.", "at_300_k_w_per_m_k": 0.119, "along_x_y_and_z_at_300_k_w_per_m_k": [0.129, 0.124, 0.103], "by_temperature_w_per_m_k": {"100 K": 0.11, "150 K": 0.115, "200 K": 0.117, "250 K": 0.118, "300 K": 0.119, "400 K": 0.119, "500 K": 0.12, "600 K": 0.12}}, "dielectric_response": {"method": "Perturbation theory in r²SCAN+rVV10 by our DFT code, on one shifted k-point, with the ions' part from the harmonic modes at Γ. One soft mode can dominate that part in a cell.", "known_error": "These weren't checked against measurements, and defect levels in a quenched cell's gap can inflate them. In 99 chalcogenide cells the electronic constant was a median 6% above that of a method in VASP, and the static one 9%.", "electronic_dielectric_constant": 7.26, "static_dielectric_constant": 8.81, "mean_born_charges_e": {"In": 2.56, "Se": -0.11}}, "run_times": ["r²SCAN+rVV10 relaxation, perturbation theory with a field and Allen–Feldman sums in our DFT code (97 atoms): 1,156 s on 16 vCPUs (AMD EPYC)."]}